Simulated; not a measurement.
{"formula": "Ca2In3Sn", "space_group": "Pmm2", "property": "relaxed structure and formation energy", "method": {"name": "r²SCAN", "program": "dft", "known_error": "On alloys and other crystals with few anions or none in our tests, it missed measured formation enthalpies by 0.05 eV per atom and volumes by 1.5% on average."}, "notes": ["A learned potential took the relaxation's first steps, and DFT finished it. No distortion of lower symmetry was looked for, except any that an order of spins or orbitals brings, so the crystal may be unstable against one.", "The values with spin–orbit coupling rest on a further run, with no atom moved. All the others leave it out.", "The hull is built from a list of measured and predicted phases of these elements, in the same method. Most of those were relaxed by a learned potential and then loosely by DFT, which in a few left the potential's cell as it was.", "The states at the Fermi level are averaged over about 0.1 eV.", "A label such as Ca1 counts that element's sites, in the structure's order.", "The formation energy is relative to fcc Ca, tetragonal In and grey Sn.", "Our list of phases has no other structure of this formula, so none was compared.", "r²SCAN puts grey tin, the reference for Sn, about 0.1 eV per atom too far below white tin, the metal (against the real difference in Mehl et al., arXiv:2010.07168). So a metal's formation energy can be about 0.1 eV too high for each Sn atom, as our fit to measured intermetallics also finds, with a wide scatter. That changes its energy above the hull only where elemental Sn is a competing phase."], "values": {"formation_energy_eV_per_atom": -0.465, "energy_above_hull_meV_per_atom": 118, "cohesive_energy_eV_per_atom": 2.9, "band_gap_eV": 0.0, "states_at_fermi_level_per_eV_per_atom": 0.47, "unenhanced_sommerfeld_coefficient_mJ_per_K2_per_mol_of_atoms": 1.1, "density_g_per_cm3": 5.59, "volume_Å3_per_atom": 26.9, "magnetic_order": "none", "formation_energy_with_spin_orbit_eV_per_atom": -0.468, "band_gap_with_spin_orbit_eV": 0.0, "states_at_fermi_level_with_spin_orbit_per_eV_per_atom": 0.47, "dimensions_of_bonding": 3, "is_polar": true, "nearest_neighbours_Å": {"In–In": 2.91, "In–Sn": 2.95, "Ca–In": 3.42, "Ca–Sn": 3.42}, "neighbours": {"Ca1": "4 Sn at 3.42 Å, 8 In (2 at 3.44, 2 at 3.45 and 4 at 3.48 Å) and 2 Ca at 3.58 Å", "Ca2": "10 In (4 at 3.42, 2 at 3.44 and 4 at 3.48 Å), 2 Sn at 3.43 Å and 2 Ca at 3.58 Å", "In1": "3 In (1 at 2.93 and 2 at 3.58 Å), 2 Sn at 2.98 Å and 6 Ca (4 at 3.42 and 2 at 3.44 Å)", "In2": "5 In (2 at 2.91, 1 at 2.93 and 2 at 3.58 Å) and 6 Ca (2 at 3.45 and 4 at 3.48 Å)", "In3": "4 In (2 at 2.91 and 2 at 3.58 Å), 1 Sn at 2.95 Å and 6 Ca (2 at 3.44 and 4 at 3.48 Å)", "Sn": "3 In (1 at 2.95 and 2 at 2.98 Å), 6 Ca (4 at 3.42 and 2 at 3.43 Å) and 2 Sn at 3.58 Å"}, "lowest_mixture_of_other_formulas": [{"formula": "CaIn2", "space_group": "P6_3/mmc", "share_of_atoms": 0.75, "formation_energy_eV_per_atom": -0.594, "structure_is_from": "the Materials Project"}, {"formula": "CaSn2", "space_group": "R-3m", "share_of_atoms": 0.25, "formation_energy_eV_per_atom": -0.548, "structure_is_by_analogy": true}], "energy_above_that_mixture_meV_per_atom": 118}, "structure": {"cell": {"a": 3.581, "b": 5.114, "c": 8.814}, "sites": [["Ca", "1a", 0, 0, 0], ["Ca", "1b", 0, 0.5, 0.4912], ["In", "1c", 0.5, 0, 0.3331], ["In", "1c", 0.5, 0, 0.6656], ["In", "1d", 0.5, 0.5, 0.8243], ["Sn", "1d", 0.5, 0.5, 0.1595]], "relaxed_in": "r²SCAN", "before_relaxation": {"source": "a calculated one from the Alexandria database", "space_group": "Pmm2", "cell": {"a": 3.555, "b": 5.32, "c": 8.734}, "sites": [["Ca", "1a", 0, 0, 0], ["Ca", "1b", 0, 0.5, 0.4924], ["In", "1c", 0.5, 0, 0.329], ["In", "1c", 0.5, 0, 0.667], ["In", "1d", 0.5, 0.5, 0.8255], ["Sn", "1d", 0.5, 0.5, 0.1638]]}}, "notes_on_the_results": {"notes": ["No lower state came from starting with parallel or opposed spins."]}, "run_times": {"relaxation_and_ground_state": ["The learned potential PET-MAD, first guess at the structure, which DFT may not use (6 atoms): 10 s on 4 vCPUs (Intel Xeon).", "r²SCAN single point, 10 runs: from 6 s (6 atoms, 210 k-points, light settings) to 90 s (6 atoms, 210 k-points, spin-polarised, light settings) on 4 vCPUs (AMD EPYC), summing to 7.0 min.", "r²SCAN single point, 2 runs (12 atoms, 108 k-points, spin-polarised, light settings): 23 to 43 s each on 16 vCPUs (AMD EPYC).", "r²SCAN relaxation (6 atoms, 210 k-points, 7 steps): 52 s on 4 vCPUs (AMD EPYC).", "r²SCAN relaxation (6 atoms, 560 k-points, 7 steps): 34 s on 16 vCPUs (AMD EPYC).", "r²SCAN single point with band energies (6 atoms, 288 k-points, bands at 261 k-points): 25 s on 16 vCPUs (Intel Xeon).", "r²SCAN single point with density of states (6 atoms, 128 k-points, 1,024-point k-mesh for the density of states): 37 s on 4 vCPUs (AMD EPYC).", "r²SCAN+SOC single point with density of states (6 atoms, 128 k-points, 1,024-point k-mesh for the density of states): 38 s on 16 vCPUs (AMD EPYC).", "Together these used 78 vCPU-minutes."]}}